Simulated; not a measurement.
{"formula": "Cs4AgBr3", "space_group": "Cmmm", "property": "orbital make-up of the electronic states", "method": {"name": "r²SCAN+rVV10, with Löwdin's projections of the states", "program": "our DFT code", "known_error": "In our tests on 61 crystals, our DFT code and VASP agreed within 0.05 eV on a centre and 1 point on a share nine times in ten, but another choice of orbitals often changes a share by 10 to 60% of itself, and typically moves a centre by 0.1 eV, or by 0.3 for an early metal's d and 0.7 for a metal's p."}, "notes": ["Our DFT code projects the states on free atoms' orbitals, made orthogonal by Löwdin's method, and our own script averages over energy, so counts and shares are approximate.", "A shell's centre is the mean energy of the middle 80% of its filled states, over all its element's atoms, and its marks are the means around their 10% and 90% points. Its count includes its share of the bonds, so a formally empty shell has one too.", "Energies are from the valence-band top, and states are counted down to −12 eV, or −17 for Cs 5p and Br 4p. A shell may have gaps between its marks, so its centre is a mean and needn't be a level. Weight in a distant band can pull a mark far out, and the centre too.", "The shares of the highest filled and the lowest empty state are means over any states that are degenerate with them. Those within 0.3 eV can differ, since a flatter band nearby can outweigh that state.", "The empty d shell of Cs isn't projected on, so the other atoms' shares take in part of that weight.", "These states are calculated without spin–orbit coupling, which would split Br 4p and Cs 5p.", "The remaining notes are on the crystal's structure and ground state.", "r²SCAN+rVV10 puts Cu's and Ag's filled d levels too high, so such a compound's gap is typically 1 to 2 eV too narrow, and can close."], "caution": "Some of these results are doubtful; see the notes after them.", "structure": {"cell": {"a": 10.33, "b": 14.549, "c": 5.127}, "sites": [["Cs", "4g", 0.2434, 0, 0], ["Cs", "4j", 0, 0.2474, 0.5], ["Ag", "2c", 0.5, 0, 0.5], ["Br", "2d", 0, 0, 0.5], ["Br", "4e", 0.25, 0.25, 0]], "relaxed_in": "r²SCAN+rVV10", "starting_structure": "a calculated one from the Alexandria database"}, "values": {"filled_shells": {"Cs 5p": {"electrons_per_atom": 6.0, "centre_eV": -8.65, "lower_mark_eV": -8.8, "upper_mark_eV": -8.6}, "Ag 4d": {"electrons_per_atom": 10.0, "centre_eV": -2.87, "lower_mark_eV": -2.9, "upper_mark_eV": -2.8}, "Br 4p": {"electrons_per_atom": 5.8, "centre_eV": -2.64, "lower_mark_eV": -2.9, "upper_mark_eV": -2.4}}, "shares_within_0.3_eV_of_the_valence_band_top_percent": {"Br 4p": 2, "the rest": 98}, "shares_within_0.3_eV_of_the_conduction_band_bottom_percent": {"Br 4p": 3, "the rest": 97}, "shares_of_the_highest_filled_state_percent": {"Br 4p": 1, "the rest": 98}, "shares_of_the_lowest_empty_state_percent": {"Br 4p": 2, "the rest": 98}}, "ground_state": {"method": "r²SCAN+rVV10", "program": "our DFT code", "energy_above_hull_meV_per_atom": 96, "magnetic_order": "none"}, "notes_on_the_results": {"notes": ["The highest energy at which Cs 5p holds most of the states is −8.50 eV, and the next band begins 5.50 eV above that.", "The rest of the states lies in shells that aren't named, such as most elements' outer s, or in no orbital, as between the atoms. At the valence-band top and conduction-band bottom it is so large that the named shells are a poor description. Most metals' empty p shells aren't projected on, so their neighbours' counts and shares take in part of that weight."]}, "run_times": {"this_property": ["Our DFT code, r²SCAN+rVV10 single point with density of states (8 atoms, 45 k-points, 539-point k-mesh for the density of states): 15 s on 16 vCPUs (Intel Xeon)."]}}